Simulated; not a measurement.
{"formula": "TiFe3Si2", "space_group": "P-3m1", "property": "electric field gradients and quadrupole couplings", "method": {"name": "r²SCAN", "program": "dft", "known_error": "In our tests on 74 crystals, 83 quadrupole couplings of various elements lay typically 10% from the measured ones, and within 25% four times in five, though small ones can be far off."}, "notes": ["The gradients are for atoms at rest. Vzz is the tensor's principal value of largest size. A coupling is the size of eQVzz/h, for the isotope's tabulated quadrupole moment Q (Stone, IAEA, INDC(NDS)-0833, 2021). A site's number counts its element's sites in the structure's order.", "The remaining notes are on the crystal's structure and ground state.", "r²SCAN puts the magnetic metals Cr, Fe and Co too low in energy beside many of their compounds, so one that has been made can seem unstable, most of all where that element is among its competing phases.", "In an intermetallic compound, boride, carbide or silicide of a transition metal, the gap in r²SCAN can be too wide as well as too narrow."], "values": {"sites": {"Ti": {"Vzz_1e21_V_per_m2": -0.16, "asymmetry": 0.0, "Vzz_axis": "along c (towards a neighbouring Fe)", "isotope": "49Ti", "quadrupole_coupling_size_MHz": 0.957, "highest_NQR_line_MHz": 0.205}, "Fe1": {"Vzz_1e21_V_per_m2": 0.075, "asymmetry": 0.0}, "Fe2": {"Vzz_1e21_V_per_m2": -0.29, "asymmetry": 0.0}, "Fe3": {"Vzz_1e21_V_per_m2": 0.54, "asymmetry": 0.0}, "Si1": {"Vzz_1e21_V_per_m2": 0.84, "asymmetry": 0.0}, "Si2": {"Vzz_1e21_V_per_m2": -0.74, "asymmetry": 0.0}, "Si3": {"Vzz_1e21_V_per_m2": -0.31, "asymmetry": 0.0}}}, "structure": {"cell": {"a": 3.945, "c": 9.678}, "sites": [["Ti", "2d", "1/3", "2/3", 0.1697], ["Fe", "2c", 0, 0, 0.2576], ["Fe", "2d", "1/3", "2/3", 0.4227], ["Fe", "2d", "1/3", "2/3", 0.9155], ["Si", "1a", 0, 0, 0], ["Si", "1b", 0, 0, 0.5], ["Si", "2d", "1/3", "2/3", 0.6653]], "relaxed_in": "r²SCAN", "starting_structure": "a guess, made by putting other elements into another crystal's structure, and relaxing or resizing it with learned potentials"}, "ground_state": {"method": "r²SCAN", "program": "dft", "energy_above_hull_meV_per_atom": 7, "magnetic_order": "none"}, "run_times": {"this_property": ["r²SCAN single point with electric field gradients (12 atoms, 400 k-points): 16 s on 4 vCPUs (AMD EPYC)."]}}